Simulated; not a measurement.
{"formula": "Ba2FeRhO6", "space_group": "Fm-3m", "property": "band gap", "method": {"name": "HSE06, without phonons or spin–orbit coupling", "program": "The DFT code, with its own PAW data", "known_error": "In our tests on 44 magnetic insulators of 3d metals, HSE06 missed the measured gap, mostly an edge of absorption, by 0.7 eV on average, and was usually too wide."}, "notes": ["An atomic sphere holds only a third to three quarters of a 4d or 5d ion's spin.", "The remaining notes are on the crystal's structure and ground state.", "r²SCAN+U can choose the wrong magnetic order, or give one to a crystal that really has none."], "caution": "Some of these results are doubtful; see the notes after them.", "values": {"band_gap_eV": 0.26, "gap_type": null, "least_direct_gap_eV": null, "sizes_of_the_largest_moments_within_atomic_spheres_μB": {"Fe": 4.11, "Rh": 1.15, "O": 0.24}}, "structure": {"cell": {"a": 8.019}, "sites": [["Ba", "8c", 0.25, 0.25, 0.25], ["Fe", "4a", 0, 0, 0], ["Rh", "4b", 0.5, 0.5, 0.5], ["O", "24e", 0.2531, 0, 0]], "relaxed_in": "r²SCAN+U (U = 2.5 eV on Fe)", "starting_structure": "a calculated one from the Alexandria database"}, "ground_state": {"method": "r²SCAN+U", "program": "dft", "energy_above_hull_meV_per_atom": 9, "band_gap_eV": 0.0, "magnetic_order": "ferromagnetic"}, "notes_on_the_results": {"notes": ["By itself the majority spin has a gap of 2.97 eV, and the minority spin one of 0.26.", "The band edges were sought over the whole zone, but the least direct gap wasn't.", "HSE06's state is the lowest that the DFT code found in a search among other orbitals, spin states and valences, in the ground state's cell and magnetic order.", "It lies 12 meV per atom below the state that HSE06 reaches without a search, which has no gap.", "Its electrons have less symmetry than the structure, which wasn't relaxed in that state.", "A distortion would probably widen the gap.", "The search can miss a lower state, and doesn't try orders of the charges or orbitals that need a larger cell.", "The gap is from a k-mesh of 125 points, and changes by under 1% on one of 343.", "HSE06 can hold up moments and open a false gap in a compound of a 4d or 5d metal that is really a metal, as many ruthenates and molybdates are.", "The remaining notes are on the crystal's structure and ground state.", "The Rh ions lie on a symmetry axis and, by a rough count from the net moment, may have their d level partly filled. Uniform strains that split it led to no clearly lower state, but no run started from a Jahn–Teller distortion that alternates from ion to ion. So r²SCAN+U could have missed a gap that needs such a distortion, or an order of the orbitals or charges.", "The crystal comes out as a metal with its U, which suits insulators: a U favours moments, and an order of charges or orbitals that would open a gap can be missed.", "The ground state leaves out spin–orbit coupling, which is strong on Rh, and can change or remove the moments, and with them the order and any gap."]}, "run_times": {"this_property": ["HSE06 single point (10 atoms, 5×5×5 k-mesh, spin-polarised): 65 s on 16 vCPUs (Intel Xeon).", "HSE06 search for a lower state of the electrons (10 atoms, 5×5×5 k-mesh, spin-polarised): 15 min on 16 vCPUs (Intel Xeon).", "HSE06 single point with a search for the band edges (10 atoms, 5×5×5 k-mesh, spin-polarised): 53 s on 16 vCPUs (Intel Xeon).", "HSE06 single point with a search for the band edges, on a denser k-mesh (10 atoms, 7×7×7 k-mesh, spin-polarised): 2.9 min on 16 vCPUs (Intel Xeon).", "Together these used 5.4 vCPU-hours."]}}